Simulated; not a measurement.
{"formula": "Er2Cu2O5", "space_group": "Pna2_1", "property": "piezoelectric response", "method": {"name": "r²SCAN, from the Berry phases and stresses of strained cells, the Born charges and the vibrations at Γ, at 0 K, with those charges from Berry phases, and with the electronic permittivity in HSE06, in its magnetic order", "program": "our DFT code", "known_error": "In our tests of r²SCAN on three crystals like wurtzite, d₃₃ was 2 to 20% from the measured one, and a soft crystal's coefficients, or those whose electrons' and atoms' parts largely cancel, can be much further off; none of those tests used our PAW files with 4f in the core or was on a magnet."}, "notes": ["Perturbation theory here doesn't take r²SCAN with spin, so the electronic permittivity, on which k² and g rest in part, is HSE06's. In our tests HSE06's electronic permittivity was 5% below the measured one in MnO, and 7 to 25% below PBEsol+U's in four oxides.", "The coefficients are the independent ones of one domain, in Voigt's notation, with x along a and y in the plane of a and b. e is for a held strain, and d for a free crystal. Both change sign in the inverted crystal.", "The remaining notes are on the crystal's structure and ground state.", "Er is calculated as trivalent, with its 4f electrons held in the core, so their moment and levels are left out. Its PAW file is pslibrary's, regenerated with an added f projector that was set by agreement with VASP.", "r²SCAN can choose the wrong magnetic order, or give one to a crystal that really has none."], "caution": "Some of these results are doubtful; see the notes after them.", "values": {"largest_longitudinal_e_C_per_m2": 0.09, "largest_longitudinal_d_pC_per_N": 0.2, "largest_shear_d_pC_per_N": 0.5, "size_of_hydrostatic_d_pC_per_N": 0.8, "largest_longitudinal_g_mV_m_per_N": 2.3, "largest_thickness_coupling_k2_percent": 0.0, "largest_shear_thickness_coupling_k2_percent": 0.0, "largest_clamped_film_e31f_C_per_m2": 0.12, "largest_harvesting_figure_GPa": 0.13, "e_C_per_m2": {"e15": 0.0, "e24": -0.01, "e31": 0.16, "e32": 0.08, "e33": 0.08}, "d_pC_per_N": {"d15": 0.0, "d24": -0.1, "d31": 0.7, "d32": 0.1, "d33": 0.0}, "elastic_constants_GPa": {"C11": 235, "C12": 80.8, "C13": 116, "C22": 211, "C23": 90.7, "C33": 234, "C44": 52.7, "C55": 76.0, "C66": 35.4}}, "structure": {"cell": {"a": 10.733, "b": 3.448, "c": 12.366}, "sites": [["Er", "4a", 0.0428, 0.2192, 0], ["Er", "4a", 0.2075, 0.2184, 0.3287], ["Cu", "4a", 0.0113, 0.3426, 0.7169], ["Cu", "4a", 0.2381, 0.153, 0.6125], ["O", "4a", 0.0718, 0.2792, 0.5664], ["O", "4a", 0.0759, 0.7247, 0.3561], ["O", "4a", 0.1248, 0.3335, 0.1644], ["O", "4a", 0.1744, 0.7212, 0.9734], ["O", "4a", 0.1774, 0.215, 0.7635]], "relaxed_in": "r²SCAN", "starting_structure": "a measured one from the Crystallography Open Database"}, "ground_state": {"method": "r²SCAN", "program": "our DFT code", "energy_above_hull_meV_per_atom": 30, "magnetic_order_without_4f_moments": "antiferromagnetic"}, "notes_on_the_results": {"notes": ["The longitudinal e is largest in size along (x, y, z) = (0.54, 0.00, 0.84), at +0.09 C/m². Of that, −0.01 comes from the electrons with the atoms held, and +0.10 from the atoms' shifts, to which the vibration at 61 cm⁻¹ (74% Er, 13% Cu and 13% O, by kinetic energy) gives +0.14.", "A plate's most nearly longitudinal thickness vibration has a coupling k² of under 0.1%, however the plate is cut. A shear thickness vibration's k² is under 0.1% in any cut.", "In a film that its substrate holds in the plane, the transverse coefficient e₃₁,f, which is the charge on its faces for a stretch in the plane, is up to 0.12 C/m² in size, with the film's normal along c. With that normal, e₃₁,f is +0.12 C/m² for a stretch along (x, y, z) = (1.00, 0.00, 0.00), against +0.05 for one across that. Of the +0.12, 0.00 comes from the electrons with the atoms held, and +0.12 from the atoms' shifts, to which the vibration at 61 cm⁻¹ (74% Er, 13% Cu and 13% O, by kinetic energy) gives +0.31. The harvesting figure e₃₁,f²/ε is up to 0.13 GPa, with the normal along c, where the film's relative permittivity is 13.0.", "In size, the largest longitudinal d is 0.2 pC/N, along (x, y, z) = (0.83, 0.00, 0.56). The largest voltage coefficient g of a plate with electrodes on its faces, which is d over the free crystal's permittivity, both along its normal, is 2.3 mV m/N, along (x, y, z) = (0.84, 0.00, 0.54). The largest shear coefficient of any cut is 0.5 pC/N in size, with the field along (x, y, z) = (0.58, 0.00, 0.81), and the shear in a plane that contains the field. The hydrostatic coefficient, which is the polarisation that an equal pressure on all sides gives, is 0.8 pC/N in size. For a field along the polar axis, in whichever sense gives the larger result, the least of the three principal strain coefficients is 0.0 pC/N. That is no further from zero than its error of 0.8 pC/N, so its sign isn't settled.", "For comparison, the crystal was relaxed again and calculated wholly in PBEsol, with a U of 7 eV on Cu. Its volume there is 0.7% smaller. Its gap on the k-mesh is then 1.70 eV. That gives a largest longitudinal e of 0.08 C/m² and d of 0.2 pC/N. That relaxation, and any run in PBEsol with phonons or Berry phases, count in this record's times, but not in its values.", "The remaining notes are on the crystal's structure and ground state.", "Without a U, the gap in r²SCAN of a compound with moments on an open d shell can be several times too narrow."]}, "run_times": {"this_property": ["Our DFT code, r²SCAN finite-difference Γ-point phonons with their ground state (36 atoms, 60 k-points, spin-polarised): 2.0 h on 16 vCPUs (AMD EPYC).", "Our DFT code, r²SCAN single point with Berry-phase polarisation, 62 runs (36 atoms, spin-polarised): from 66 s (90 k-points) to 9.7 min (132 k-points) on 16 vCPUs, summing to 3.2 h.", "Our DFT code, HSE06 single point (36 atoms, 20 k-points, spin-polarised): 15 min on 16 vCPUs (AMD EPYC).", "Our DFT code, HSE06 DFPT permittivity and Born charges with their ground state (36 atoms, 20 k-points, spin-polarised): 92 min on 32 vCPUs (Intel Xeon).", "Our DFT code, PBEsol+U single point, 2 runs (36 atoms, 24 k-points, spin-polarised): 2.4 min each on 4 vCPUs (Intel Xeon).", "Our DFT code, PBEsol+U single point (36 atoms, 108 k-points, spin-polarised): 2.9 min on 16 vCPUs (Intel Xeon).", "Our DFT code, PBEsol+U search for the lowest filling of the orbitals (36 atoms, 6 k-points, spin-polarised, light settings): 64 s on 4 vCPUs (Intel Xeon).", "Our DFT code, PBEsol+U relaxation (36 atoms, 24 k-points, spin-polarised, 7 steps): 4.7 min on 16 vCPUs (Intel Xeon).", "Our DFT code, PBEsol+U single point with band energies, 3 runs (36 atoms, 108 k-points, spin-polarised): from 4.0 min (bands at 39 k-points) to 5.6 min (bands at 85 k-points) on 16 vCPUs (Intel Xeon), summing to 15 min.", "Our DFT code, PBEsol+U DFPT Γ-point phonons, permittivity and Born charges with their ground state (36 atoms, 40 k-points, 160-point k-mesh for the field's response in a reduced basis, spin-polarised): 89 min on 32 vCPUs (AMD EPYC).", "Our DFT code, PBEsol+U single point with Berry-phase polarisation, 7 runs (36 atoms, 90 k-points, spin-polarised): 5.2 to 13 min each on 16 vCPUs, summing to 56 min.", "Together these used 205 vCPU-hours."]}}